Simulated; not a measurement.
{"formula": "CuMnFeO4", "space_group": "P4_122", "property": "refractive index and optical absorption", "method": {"name": "r²SCAN+U by independent particles, moved to HSE06's gap, without excitons, local fields, phonons or spin–orbit coupling", "program": "dft", "known_error": "We have no test on magnets, and in our tests on 54 other crystals with direct gaps over 1.2 eV, it missed the refractive index measured below the gap by 3% on average."}, "notes": ["HSE06 can hold up moments and open a false gap in a compound that is really a metal, as many with one d electron or a mixed valence are.", "The onsets share the error of HSE06's gap. In our tests on 44 magnetic insulators of 3d metals, HSE06 missed the measured gap, mostly an edge of absorption, by 0.7 eV on average, and was usually too wide.", "Coordinates of k are in the reciprocal axes of the conventional cell.", "The remaining notes are on the crystal's structure and ground state.", "r²SCAN binds monovalent Cu in oxides too weakly against divalent Cu and the metal, by about 0.1 eV for each Cu atom in our test against measurement. So it makes Cu₂O unstable against CuO and Cu, though the real one is stable.", "r²SCAN+U can choose the wrong magnetic order, or give one to a crystal that really has none."], "caution": "Some of these results are doubtful; see the notes after them.", "structure": {"cell": {"a": 5.918, "c": 8.353}, "sites": [["Cu", "4c", 0.25, 0.25, 0.375], ["Mn", "4a", 0, 0.2469, 0], ["Fe", "4b", 0.5, 0.2469, 0], ["O", "8d", 0.0194, 0.24, 0.7667], ["O", "8d", 0.2399, 0.469, 0.9928]], "relaxed_in": "r²SCAN+U (U = 1.7 eV on Mn and 2.5 eV on Fe)", "starting_structure": "a calculated one from the Open Quantum Materials Database"}, "values": {"refractive_index_at_long_wavelengths": 3.68, "electronic_permittivity": 13.5, "refractive_index_at_589_nm": 2.15, "refractive_index_at_589_nm_by_polarisation": {"across c": 2.21, "along c": 2.04}, "birefringence_at_long_wavelengths": 0.305, "birefringence_at_589_nm": 0.163, "abbe_number": null, "onset_of_direct_absorption_at_1_per_μm_eV": 0.76, "onset_above_band_gap_eV": 0.04, "onset_of_direct_absorption_at_10_per_μm_eV": 1.04, "direct_absorption_at_589_nm_per_μm": 35, "efficiency_of_an_ideal_solar_cell_0.5_μm_thick_by_direct_absorption_percent": 23.2}, "ground_state": {"method": "r²SCAN+U", "program": "dft", "energy_above_hull_meV_per_atom": 43, "magnetic_order": "ferrimagnetic"}, "notes_on_the_results": {"notes": ["Every transition is moved up by 0.55 eV, which makes the least direct gap 0.74 eV, as in HSE06. The band gap in HSE06 is 0.72 eV, and without phonons nothing is absorbed between the two.", "The transition across r²SCAN+U's least direct gap, at a point near k = (0, 0, 0.17), is weak: its Kane energy 2|p|²/m is 0.01 eV, as a mean over polarisations (0.00 across c and 0.03 along c). That is summed over the 2 transitions within about 0.03 eV of the lowest. No transition at that point up to 3.0 eV higher has a mean Kane energy of 1 eV.", "The polarisations' onsets lie close together: their spread, from where one reaches 1 per μm to where all do, is 0.04 eV.", "Up to 8 eV, the mean ε₂, smoothed by 0.1 eV, has 5 peaks, of which the lowest in energy and the most prominent are 21 at 1.4 eV, 5.3 at 3.3 eV, 5.9 at 4.5 eV and 6.0 at 6.2 eV.", "Light of 589 nm lies above the direct gap, so the index there is the real part of a complex one, which we haven't tested and which can change fast with the wavelength. The mean index doesn't rise from 656 nm to 486, where it is 1.86 and 1.49, so it has no Abbe number.", "Sunlight (AM1.5G) offers 59.6 mA/cm² above the band gap of 0.72 eV, of which a film 500 nm thick on a mirror, with no reflection at its front, absorbs 57.0. With only the radiative loss of a perfect absorber with that gap, a film's efficiency would be 23.2%. That is as uncertain as the absorption near the edge.", "The shift exceeds the gap that it corrects, so the strength of the absorption near the edge is uncertain. Where that absorption is strong, the index is uncertain too, even at long wavelengths. In a magnet one shift for all transitions is crude, and those within an ion's own shell, which colour many such crystals, are missing.", "The remaining notes are on the crystal's structure and ground state.", "The crystal has moments on Cu, which has no U, and in our tests on such compounds so narrow a gap in r²SCAN+U was typically a seventh of HSE06's."]}, "run_times": {"this_property": ["HSE06 single point with band energies, 3 runs (28 atoms, 32 k-points, spin-polarised): from 1.9 min (bands at 3 k-points) to 2.4 min (bands at 4 k-points) on 16 vCPUs (AMD EPYC), summing to 6.1 min.", "PBEsol+U single point, 6 runs (28 atoms, 8 k-points, spin-polarised): 11 to 16 s each on 4 vCPUs (AMD EPYC), summing to 78 s.", "PBEsol+U search for the lowest filling of the orbitals (28 atoms, 8 k-points, spin-polarised, light settings): 15 s on 4 vCPUs (AMD EPYC).", "r²SCAN+U single point with independent-particle optics (28 atoms, 150 k-points, 75-point k-mesh for the optics, 262 bands, k·p interpolation between the k-points, spin-polarised): 67 s on 16 vCPUs (AMD EPYC).", "r²SCAN+U single point with independent-particle optics (28 atoms, 150 k-points, 1 k-point for the optics, 72 empty bands, spin-polarised): 83 s on 16 vCPUs (AMD EPYC).", "Together these used 2.4 vCPU-hours."]}}